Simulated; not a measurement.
{"step": "RhCl3* + Zn* → RhCl2* + ZnCl*", "covered_by": "Zn*, 16 in the cell, or 15.9 a nm²", "face": "Rh(111)", "about": "Part of a network of reactions for the thermal atomic layer deposition of Rh on itself. The slab was cut from the crystal at rev-vdW-DF2's lattice (a = 3.811 Å), and is 6.6 Å thick, with its lowest 50% of atoms held. In rev-vdW-DF2's tests of this slab with Cl, CO and an adatom, a finer k-mesh than the energies' moved an energy of adsorption by up to 0.01 eV (0.6%), a wider cell (where the site was the same) by 0.04 eV (2.1%), and more held layers by 0.06 eV (3.0%), where the percentages are of those energies' mean size. The clean slab has no moment in rev-vdW-DF2, but r²SCAN+rVV10 has a magnetic state that is 3 meV an atom lower, which isn't used.", "method": "Plane-wave PAW DFT in our DFT code. rev-vdW-DF2 made the structures and vibrations, from starts that learned potentials proposed, and r²SCAN+rVV10, optB88-vdW and RPBE are single points on those structures. optB88-vdW is close kin to rev-vdW-DF2, so their agreement shows little. RPBE has no dispersion, so it binds large fragments too weakly, to the slab and to each other. A star marks what is adsorbed. Energies are electronic, with no zero-point energy unless they say so. PET-MAD ran with D3 dispersion. The slab is Rh64, with its lowest 32 atoms held, in a cell of 1.01 nm² by 27.5 Å, with a dipole correction. Its k-mesh is 2×2 shifted for structures and 3×3 shifted for energies, which are extrapolated from a Gaussian smearing of 0.2 eV. Each energy had a search for lower electronic states. rev-vdW-DF2's also tested for a magnet, and the other methods have spin only where it found one. In a bond or a structure the slab's atoms are marked (s) and the layer's (l), and z is from the slab's highest atom under the layer alone. Atoms count as bonded within 1.22 times the sum of their covalent radii plus 0.1 Å, and hollows of different stacking aren't told apart. Wavenumbers are with the slab held still, so by the reduced mass the stretch of a bond to one of its atoms is too low, by up to about half where that atom is much the lighter. The layer is held still too, so the stretch of a heavy atom's bond to one of its light atoms can be several times too low. The layer serves as the surface. Its atoms stay near their places in the lowest arrangement found in which all touch the slab, and none of the slab's moves by over about 1.8 Å. Each energy is taken against that layer alone. Whatever the equation names is added to the whole layer. Whether such a layer would form, or last at a process's temperature, isn't tested here. Each reactant and product is at its lowest found, in a cell of its own with the whole layer. But RhCl3* was sought by landing the free molecule, so a lower form may lie behind a barrier. A path may pass through such a form, and the values still count from the given one.", "the_layer_alone_in_rev-vdW-DF2": {"copies_by_their_bonds": {"Zn to 3 Rh": 16}, "contacts_of_bonding_length_between_copies": {"Zn–Zn": 48}}, "search": "The learned potential PET-MAD began 36 scans and 80 guesses with the bonds half made, and refined the lowest. DFT tried 2 of its lowest paths, and a lower one may exist. Moves between sites are taken to be faster than the step.", "known_errors": ["Against 15 barriers of small molecules on Ru, Rh, Ir and NiAl, derived from measurements (three are those of functionals that match molecular beams, one of them RPBE), the mean absolute error was 0.41 eV (46% of the mean size) in rev-vdW-DF2, 0.50 (55%) in r²SCAN+rVV10, 0.35 (39%) in optB88-vdW and 0.16 (18%) in RPBE. On average rev-vdW-DF2 put the 7 from the gas 0.56 eV (77%) too low, the 5 splittings on the surface 0.29 eV (31%) too low and the 3 recombinations 0.28 eV (22%) too high. In rev-vdW-DF2, 29 differences between them of over 0.2 eV (0.87 on average) were 58% off, and 86% had the right sign. So rev-vdW-DF2 missed our pass mark (0.2 eV and 25%, with differences under 50% off and 85% right in sign). RPBE met it. Trends between faces are barely tested. No measured case had a halogen, a precursor or a large ligand, or was on Mo or a silicide.", "In all 26 whole reactions that were checked against tabulated enthalpies (of metal halides, carbonyls and RuO₄), all four methods put the way from the gaseous precursor to the film too far uphill, by a mean 1.6 to 1.9 eV a molecule (47% to 57% of the mean size). Their spread doesn't show this error, and how it's shared among the steps is unknown.", "That check is of clean faces. Among spectators only two values were checked, water's binding among O on Ru and CO's barrier to burning among O on Rh (with 0.44 of a layer, against the measured 0.5), and the mean absolute error was 0.18 eV (20% of the mean size) in rev-vdW-DF2, 0.33 (37%) in r²SCAN+rVV10, 0.18 (21%) in optB88-vdW and 0.27 (30%) in RPBE. These are too few for a pass.", "A lower arrangement may exist. A fragment that is no step's reactant has seldom had such a start.", "Of 161 random states and tops on covered faces, a search twice as long from another seed found one lower by over 0.1 eV for 29 (18%), by 1.12 eV at most, and only a higher one for 25. It found one for 1 of the 2 that had none.", "In 14 random cases with no spin in the narrower cells, VASP's r²SCAN+rVV10 gave the saddles' heights over their two ends within 0.008 eV of this program's on average (1.0% of their mean size), and 0.04 eV at worst."], "outcome": "On the lowest proposed path DFT couldn't converge this step's saddle, so the barrier is only an estimate, which may be too high or too low. The top is no stationary point: DFT relaxed it with its reacting coordinates held where PET-MAD's path was highest, and with springs on any other bond within the adsorbate that was about to part. Its distances from the slab were held too, as a first relaxation slid away from that point or was otherwise unsound. ", "in_rev-vdW-DF2": {"apart": {"Zn*": "Zn to 3 Zn"}, "along_the_path": {"top": {"eV_against_the_top_on_the_structures_mesh": 0.0, "parting_Rh1–Cl2_Å": 2.29, "forming_Cl2–Zn5_Å": 3.83, "bonded": "Cl to 2 Zn; Cl to 1 Zn; Zn to 3 Zn"}}, "at_the_top": {"bonds_to_the_slab_Å": {"Cl2–Zn(l)": [2.59, 2.6], "Cl4–Zn(l)": [2.37], "Zn5–Zn(l)": [2.54, 2.54, 2.61]}, "own_bonds_Å": {"Rh1–Cl2": 2.29, "Rh1–Cl3": 2.21, "Rh1–Cl4": 2.23}, "bader_charge_e": -0.79, "bader_charges_e": {"Rh1": 0.52, "Cl2": -0.55, "Cl3": -0.43, "Cl4": -0.45, "Zn5": 0.12}, "work_function_eV": {"the_layer_alone": 4.66, "with_it": 5.6}, "moment_of_the_cell_μB": 0.5, "wavenumbers_cm-1": "19i 24 34 49 51 65 66 79 93 116 155 188 280 323 373", "structure_Å": "Rh1 0.00 0.00 5.87; Cl2 -1.29 -1.10 4.33; Cl3 0.94 0.95 7.64; Cl4 1.55 0.58 4.38; Zn5 -4.60 -3.03 4.13; Zn(l) -0.45 -2.26 2.17; Zn(l) -1.88 0.19 2.15; Zn(l) 0.88 0.14 2.14; Zn(l) -5.93 -2.16 2.15; Zn(l) -4.53 -4.61 2.15; Zn(l) -3.20 -2.21 2.07"}}, "notes": ["RhCl3* has no energy on this layer, as no state was found in which both stay whole.", "The equation's Zn* is a further atom on the whole layer, which is often bound more weakly than the layer's own, and its coverage isn't the layer's. Handing the same piece to the layer's own atoms is another step, the plain splitting.", "The two faces' tops are bound in unlike ways, so their difference includes a change of path."], "doubts": ["Some of these results are doubtful; see the notes after them."], "notes_on_the_results": {"doubts": ["The top has a moment, but r²SCAN+rVV10 would make the whole slab a magnet. So that method ran without spin, and its energy includes rev-vdW-DF2's change with spin, of -0.02 eV."]}, "run_times": ["a search for a fragment's layers with the learned potential PET-MAD (84 atoms): 1,088 s on 16 vCPUs (AMD EPYC).", "anneals by molecular dynamics, and relaxations with a learned potential, and not DFT (80 atoms): 96 s on one shared H100.", "relaxations with a learned potential, and not DFT (80 atoms): 1 s on one shared H100.", "rev-vdW-DF2 relaxation of a slab in our DFT code, 2 runs (80 atoms): 43 to 57 s each on 16 vCPUs (AMD EPYC).", "rev-vdW-DF2 single point on a slab in our DFT code, with a search for lower electronic states, 5 runs (80 to 85 atoms): 61 to 511 s each on 16 vCPUs (AMD EPYC, Intel Xeon).", "a search for a fragment's poses with the learned potential PET-MAD (84 atoms): 1,093 s on 16 vCPUs (Intel Xeon).", "a search for a step's saddles with the learned potential PET-MAD (85 atoms): 2,606 s on 16 vCPUs (Intel Xeon).", "rev-vdW-DF2 search for a saddle and its ends in our DFT code, with the learned potential PET-MAD choosing the steps (85 atoms): 4,958 s on 16 vCPUs (Intel Xeon).", "r²SCAN+rVV10 single point on a slab in our DFT code, with a search for lower electronic states, 2 runs (80 to 85 atoms): 229 to 370 s each on 16 vCPUs (AMD EPYC, Intel Xeon).", "optB88-vdW single point on a slab in our DFT code, with a search for lower electronic states, 2 runs (80 to 85 atoms): 74 to 923 s each on 16 vCPUs (Intel Xeon).", "RPBE single point on a slab in our DFT code, with a search for lower electronic states, 2 runs (80 to 85 atoms): 82 to 257 s each on 16 vCPUs (AMD EPYC, Intel Xeon).", "rev-vdW-DF2 relaxation of a held top in our DFT code, with the learned potential PET-MAD choosing the steps (85 atoms): 99 s on 16 vCPUs (AMD EPYC).", "rev-vdW-DF2 force constants of an adsorbate by finite differences in our DFT code (85 atoms): 1,313 s on 16 vCPUs (Intel Xeon)."]}